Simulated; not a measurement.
{"formula": "C10H10OS", "space_group": "P-1", "property": "relaxed structure and formation energy", "method": {"name": "r²SCAN+rVV10", "program": "dft", "known_error": "On molecular and organic crystals with hydrogen in our tests, none with a Hubbard U, it put 14 formation energies 0.1 eV per atom below their measured enthalpies, and made volumes 5% too small, on average. Its competing phases and elements may have used any of our builds. Put on one zero, their energies agreed within 0.13 meV per atom in nine of ten, but about one magnetic run in fifty ended in another state."}, "notes": ["The hull is built from a list of measured and predicted phases of these elements, in the same method. Most of those were relaxed by a learned potential and then loosely by DFT, which in a few left the potential's cell as it was.", "The formation energy leaves out zero-point energy, which matters with so much hydrogen.", "The cohesive energy is relative to free atoms, and not to free molecules.", "An organic compound can lie far above the hull and still keep, since its bonds change only over high barriers.", "The groups are judged by their atoms' distances, and leave out bonds to metals.", "A label such as C1 counts that element's sites, in the structure's order.", "The formation energy is relative to graphite, H₂ molecules, O₂ molecules and orthorhombic S₈.", "Our list of phases has no other structure of this formula, so none was compared.", "In a crystal of molecules, the gap in r²SCAN+rVV10 was typically 35 to 45% narrower than by G₀W₀ in our tests."], "structure": {"cell": {"a": 6.618, "b": 7.764, "c": 8.409, "alpha": 92.55, "beta": 91.1, "gamma": 95.51}, "sites": [["C", "2i", 0.0205, 0.1345, 0.3315], ["C", "2i", 0.0696, -0.0004, 0.2296], ["C", "2i", 0.0817, 0.1303, 0.8205], ["C", "2i", 0.152, 0.7155, 0.0305], ["C", "2i", 0.1775, 0.8567, 0.6177], ["C", "2i", 0.2812, 0.1221, 0.771], ["C", "2i", 0.2888, 0.5202, 0.62], ["C", "2i", 0.3282, 0.9861, 0.6709], ["C", "2i", 0.4169, 0.3784, 0.1692], ["C", "2i", 0.4503, 0.5739, 0.7341], ["H", "2i", 0.1387, 0.234, 0.3716], ["H", "2i", 0.143, 0.5984, 0.954], ["H", "2i", 0.1474, 0.4778, 0.6781], ["H", "2i", 0.2065, 0.8266, 0.9625], ["H", "2i", 0.2244, 0.9965, 0.1911], ["H", "2i", 0.2543, 0.7019, 0.1317], ["H", "2i", 0.3288, 0.4114, 0.5435], ["H", "2i", 0.2973, 0.3392, 0.0841], ["H", "2i", 0.3965, 0.2247, 0.8102], ["H", "2i", 0.4827, 0.9805, 0.6321], ["O", "2i", 0.0498, 0.2696, 0.9164], ["S", "2i", 0.2379, 0.6894, 0.4822]], "relaxed_in": "r²SCAN+rVV10", "before_relaxation": {"source": "a measured one from the Crystallography Open Database", "space_group": "P-1", "cell": {"a": 6.788, "b": 7.954, "c": 8.739, "alpha": 94.05, "beta": 92.04, "gamma": 95.87}, "sites": [["C", "2i", 0.0124, 0.1338, 0.3339], ["C", "2i", 0.0636, 0.0013, 0.2367], ["C", "2i", 0.081, 0.1283, 0.8153], ["C", "2i", 0.149, 0.7222, 0.0406], ["C", "2i", 0.1803, 0.8592, 0.6199], ["C", "2i", 0.2739, 0.1231, 0.7698], ["C", "2i", 0.2859, 0.531, 0.6216], ["C", "2i", 0.3237, 0.9904, 0.6735], ["C", "2i", 0.4236, 0.3764, 0.1735], ["C", "2i", 0.4475, 0.5822, 0.7353], ["H", "2i", 0.1097, 0.2201, 0.3691], ["H", "2i", 0.1514, 0.6205, 0.9749], ["H", "2i", 0.1653, 0.5025, 0.6747], ["H", "2i", 0.1907, 0.8188, 0.9852], ["H", "2i", 0.1934, 0.9993, 0.2066], ["H", "2i", 0.237, 0.7192, 0.1285], ["H", "2i", 0.3155, 0.4296, 0.5622], ["H", "2i", 0.321, 0.3435, 0.1008], ["H", "2i", 0.3707, 0.21, 0.8045], ["H", "2i", 0.4539, 0.9884, 0.6442], ["O", "2i", 0.0478, 0.2656, 0.9103], ["S", "2i", 0.2422, 0.6928, 0.4903]]}}, "values": {"formation_energy_eV_per_atom": 0.01, "energy_above_hull_meV_per_atom": 273, "cohesive_energy_eV_per_atom": 4.82, "band_gap_eV": 3.88, "gap_is_direct": false, "least_direct_gap_eV": 3.92, "density_g_per_cm3": 1.38, "volume_Å3_per_atom": 9.76, "magnetic_order": "none", "covalent_groups_of_non_metals_per_formula_unit": {"C10H10OS": 1}, "dimensions_of_bonding": 0, "is_polar": false, "nearest_neighbours_Å": {"C–H": 1.07, "C–C": 1.21, "C–O": 1.36, "C–S": 1.77}, "neighbours": {"C1, C2, C6 and C8": "1 H at 1.08 Å and 2 C at 1.38 to 1.40 Å (C–C–C 119 to 121°)", "C3": "1 O at 1.36 Å and 2 C at 1.40 Å", "C4": "3 H at 1.09 Å and 1 O at 1.43 Å", "C5": "2 C at 1.39 and 1.40 Å (119° apart) and 1 S at 1.77 Å", "C7": "2 H at 1.09 Å (107° apart), 1 C at 1.44 Å and 1 S at 1.84 Å (C–C–S 113°)", "C9": "1 H at 1.07 Å and 1 C at 1.21 Å", "C10": "2 C at 1.21 and 1.44 Å (179° apart)", "H1, H2, H3, H4, H5, H6, H7, H8, H9 and H10": "1 C at 1.07 to 1.09 Å", "O": "2 C at 1.36 and 1.43 Å (118° apart)", "S": "2 C at 1.77 and 1.84 Å (101° apart)"}, "lowest_mixture_of_other_formulas": [{"formula": "CH4", "space_group": "I-43m", "share_of_atoms": 0.455, "formation_energy_eV_per_atom": -0.258, "structure_is_from": "the Materials Project"}, {"formula": "C", "share_of_atoms": 0.364}, {"formula": "H2O", "space_group": "R-3", "share_of_atoms": 0.136, "formation_energy_eV_per_atom": -1.067, "structure_is_from": "the Materials Project"}, {"formula": "S", "share_of_atoms": 0.045}], "energy_above_that_mixture_meV_per_atom": 273}, "measured": ["Measured at an unlisted temperature: a = 6.788 Å, b = 7.954 Å, c = 8.739 Å, α = 94.05°, β = 92.04° and γ = 95.87° (Lehane et al., CrystEngComm, 2007; COD 7203060). The relaxed volume is 8.2% smaller. In the measured cell, the relaxed fractional coordinates put every atom but H within 0.11 Å of its measured place, and every H within 0.26 Å. A measured place of H is often rough, above all where it was found with X-rays, which hardly see H and put it too near the atom that it is bonded to.", "Measured: volume 10.63 Å³/atom (293 K, diffraction)."], "notes_on_the_results": {"notes": ["DFT reaches this structure both by itself and after a learned potential has taken the relaxation's first steps. No distortion of lower symmetry was looked for, except any that an order of spins or orbitals brings, so the crystal may be unstable against one.", "Its volume ends 8% smaller than in the measured structure from which it began. The calculation leaves out thermal and zero-point expansion.", "The strongest bonds, judged by their lengths, form separate C₁₀H₁₀OS groups, and the shortest contact between those is H–O at 2.15 Å. Between atoms other than H it is C–O at 3.22 Å.", "No moments survive from a start with parallel spins.", "The band gap is indirect, from a point near k = (0.38, 0.08, −0.25) to a point near k = (0.29, 0.06, 0.22). The least direct gap lies at a point near k = (0.33, 0.05, 0.13). Here k is in the reciprocal axes of the conventional cell."]}, "run_times": {"relaxation_and_ground_state": ["The learned potential PET-MAD, first guess at the structure, which DFT may not use (44 atoms): 29 s on 4 vCPUs (AMD EPYC).", "r²SCAN+rVV10 single point, 2 runs (44 atoms, 24 k-points, spin-polarised): 6 to 8 s each on 16 vCPUs (AMD EPYC).", "r²SCAN+rVV10 relaxation, 4 runs (44 atoms): from 12 s (16 k-points, 6 steps) to 28 s (24 k-points, 13 steps) on 16 vCPUs (Intel Xeon), summing to 84 s.", "r²SCAN+rVV10 single point with band energies, 3 runs (44 atoms, 24 k-points): from 5 s (bands at 30 k-points) to 43 s (bands at 114 k-points) on 16 vCPUs, summing to 72 s.", "Together these used 47 vCPU-minutes."]}}